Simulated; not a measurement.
{"film": "amorphous HfO₂", "guest": "Rh", "method": "Plane-wave PAW DFT in our DFT code, at Γ, in fixed periodic cells with one added atom of the guest. Many starts were proposed by a learned potential, and r²SCAN found every structure here, with a cutoff of 330 eV, coarse grids and a held total spin. Energies are single points at those structures, with a free spin and the program's search for lower electronic states, in r²SCAN, r²SCAN+rVV10 and PBEsol at 570 eV, and in HSE06 and DD-PBE0 at 510 eV. (The cutoffs are smooth, and the program's warnings quote their upper ends, 10% higher.) Another method may prefer another site, spin or path than r²SCAN's. DD-PBE0 is PBE0 with 1/ε∞ of exact exchange, here 0.23. A full shell with a wide gap was tested for a magnetic state only in r²SCAN. There is no spin–orbit coupling, and no thermal or zero-point term. A cell's highest filled and lowest empty Kohn–Sham levels are given where they lie at the guest, shifted for its images, which can put them outside the gap.", "cells": "The film is modelled by 6 periodic cells, with no surface, which were chosen from 12 for a low energy and a wide gap. First the learned potential PET-MAD-S 1.6 quenched them from the melt at a median rate of about 70 K/ps, with springs to keep hot anions from pairing. r²SCAN, in an earlier build of our DFT code, then aged each by keeping whichever of over 100 local disturbances lowered it, and r²SCAN+rVV10 relaxed it to zero stress. This record uses 4 of them.", "check_against_measurements": "We found no measured energy of solution or charge level to check these against. Ten ions' bonds in silica, two silicate glasses and As₂Se₃ were a mean of 3.7% from those in X-ray absorption, and mostly too long, which missed our mark of 3%. The measured ions have compensating charges nearby, which these lack, and six are in a glass of another composition.", "known_errors": "Cells scatter by a median 0.14 eV, and in 10 trials another seed's first search moved the stablest energy by a mean of 0.15 eV (each about 6% of a typical one), and at worst by 0.65 eV. In cells four times as large, 9 energies at charge +1 moved by a mean of 0.02 eV (about 1%), 16 at +2 by 0.10 eV (2%), and 10 at higher charges by 0.25 eV (5%), and at worst by 0.53 eV. About a tenth of charged sites have a potential that is centred away from the guest, and can be further off. VASP's r²SCAN, at the same structures, differed from 21 energies of solution by a mean of 0.04 eV (1.5%). A search twice as hard found a site over 0.1 eV lower for 16 of 81 charges, and ended that much higher for 3. Real films have rarer and deeper sites, and other defects, than a few small cells do, and their density may differ.", "film_alone": {"atoms_in_a_cell": {"Hf": 36, "O": 72}, "density_g_per_cm3": 9.71, "r²SCAN_permittivity_at_Γ_as_a_median_of_three_cells": {"static": 19.0, "optical": 4.43}, "gap_at_Γ_eV": {"r²SCAN": 4.46, "r²SCAN+rVV10": 4.43, "PBEsol": 3.91, "HSE06": 5.57, "DD-PBE0": 6.14}}, "definitions": "An energy of solution is that of moving one atom from its own crystal (fcc Rh, relaxed in each semilocal method on a dense mesh), or from the vacuum, to the lowest site found in a cell. Any electrons go to or from the middle of that method's gap. A real contact sets another Fermi level, and each eV higher adds the charge × 1 eV, so a negative energy needn't mean that the metal dissolves. A charge is the whole cell's, and needn't be the guest's oxidation state. Its images are corrected by Kumagai and Oba's scheme. Charges from −1 to +3 were tried. A learned potential relaxed over 100 starts in a cell, in its voids and its bonds, and at each charge r²SCAN relaxed the lowest few and some others. In cell 1 r²SCAN also started from low sites found there for Ru and Li. In cell 3 r²SCAN also started from low sites found there for Ag, Sn and In. In cell 4 r²SCAN also started from low sites found there for Nb, In and Bi. The guest replaces no atom, so a slow reaction with the film could end lower. A charge has values only if r²SCAN leaves no loose electron, hole or spin in the film in at least half of the cells, though the film's own bonds may take up or give a pair of electrons. A level under 0 or over the gap lies in a band. Two of the film's atoms count as bonded up to 0.33 Å over their covalent radii's sum, unless both are Si, Ge, B or P and they share two or more N, O or C neighbours. A bond is listed as broken or made only if their distance also changes by over 0.5 Å, and a metal's contacts with metals, Si or Ge aren't listed.", "stablest_charge_at_mid-gap": {"r²SCAN": "+1", "r²SCAN+rVV10": "+1", "PBEsol": "+1", "HSE06": "+1", "DD-PBE0": "+1"}, "its_mean_energy_of_solution_eV": {"from_its_crystal": {"r²SCAN": 1.71, "r²SCAN+rVV10": 1.55, "PBEsol": 1.73}, "from_the_free_atom": {"r²SCAN": -3.7, "r²SCAN+rVV10": -4.23, "PBEsol": -4.95, "HSE06": -3.23, "DD-PBE0": -3.25}}, "references'_moments_μB": {"the_free_atom": 3.0}, "mean_charge_levels_over_the_valence_edge_eV": {"r²SCAN": {"+3/+1": 1.61, "+1/0": 2.83, "0/−1": 2.99}, "r²SCAN+rVV10": {"+3/+1": 1.6, "+1/0": 2.82, "0/−1": 2.98}, "PBEsol": {"+3/+1": 1.42, "+1/−1": 2.53}, "HSE06": {"+3/+1": 2.35, "+1/0": 3.66, "0/−1": 3.84}, "DD-PBE0": {"+3/+1": 2.62, "+1/0": 3.94, "0/−1": 4.11}}, "methods_agree_on": {"the_stablest_charge": true, "the_sign_from_its_crystal": true, "the_sign_from_the_free_atom": true}, "by_charge": {"−1": {"mean_from_its_crystal_eV": {"r²SCAN": 3.07, "r²SCAN+rVV10": 2.92, "PBEsol": 2.88}, "mean_from_the_free_atom_eV": {"r²SCAN": -2.34, "r²SCAN+rVV10": -2.86, "PBEsol": -3.79, "HSE06": -1.3, "DD-PBE0": -1.35}, "r²SCAN_lowest_sites": {"cell 1": {"from_its_crystal_eV": 3.8, "charge_correction_in_that_eV": 0.11, "film's_bonds_changed": "none", "neighbours_Å": "O 2.00, O 2.06, O 2.54, Hf 2.64, Hf 2.65", "guest's_Bader_charge_e": -0.41, "cell's_moment_μB": 0, "highest_filled_level": {"over_the_film's_valence_edge_eV": 2.06, "share_on_the_guest": 0.61}, "atoms_within_3.6_Å_of_the_guest_xyz": "O -0.31 1.40 -1.39; O 0.17 -1.55 1.35; O 1.37 1.71 1.28; Hf 1.41 -2.22 -0.28; Hf -1.90 -1.12 1.47; Hf 0.83 0.06 2.58; O 2.71 -0.62 0.19; Hf -2.03 0.23 -1.94; Hf 0.25 2.83 -0.01; O -3.01 -0.60 -0.26; O 0.02 -2.82 -1.70; O 2.10 -1.61 -2.16; O -1.19 -0.21 3.26; O -1.39 2.99 1.12; Hf 0.64 1.34 -3.20; O -3.01 0.63 1.82; O -2.95 1.81 -0.86; O -0.54 -0.29 -3.53"}, "cell 2": {"from_its_crystal_eV": 2.63, "charge_correction_in_that_eV": 0.08, "film's_bonds_changed": {"broken": {"Hf–O": 13}, "made": {"Hf–O": 15}}, "neighbours_Å": "O 2.04, O 2.21, O 2.48, O 2.67, Hf 2.77, Hf 2.87, Hf 2.90", "guest's_Bader_charge_e": -0.3, "cell's_moment_μB": 0, "highest_filled_level": {"over_the_film's_valence_edge_eV": 1.97, "share_on_the_guest": 0.56}, "lowest_empty_level": {"over_the_film's_valence_edge_eV": 4.32, "share_on_the_guest": 0.28}, "atoms_within_3.6_Å_of_the_guest_xyz": "O -0.24 -0.64 -1.93; O 0.29 0.70 2.08; O 2.20 1.14 -0.13; O -1.68 2.02 0.47; Hf 1.73 0.39 -2.11; O -2.09 -1.08 1.45; Hf -0.22 -1.47 2.34; Hf -2.85 0.33 0.18; Hf 1.84 -2.23 0.14; O 0.21 2.59 -1.43; Hf -1.41 -2.31 -1.31; O 2.00 -1.14 1.94; Hf 2.44 0.94 2.05; O 0.16 -3.33 -0.48; O 2.83 -1.21 -1.44; O -2.64 1.38 -1.85; O -3.08 -1.16 -1.32; Hf -1.28 0.61 -3.29"}, "cell 3": {"from_its_crystal_eV": 2.9, "charge_correction_in_that_eV": 0.12, "film's_bonds_changed": {"broken": {"Hf–O": 2}, "made": {"Hf–O": 1}}, "neighbours_Å": "O 2.12, O 2.12, Hf 2.48, O 2.62, Hf 2.76", "guest's_Bader_charge_e": -0.34, "cell's_moment_μB": 0, "highest_filled_level": {"over_the_film's_valence_edge_eV": 2.36, "share_on_the_guest": 0.7}, "atoms_within_3.6_Å_of_the_guest_xyz": "O 1.25 1.10 -1.31; O -1.35 -0.26 1.62; Hf 0.62 2.37 0.40; O -2.44 0.51 -0.78; O -0.17 -2.70 0.17; Hf 2.74 -0.15 -0.30; O -0.35 -1.51 -2.39; Hf 0.58 0.25 -3.04; Hf -1.94 -2.23 1.17; O 2.57 1.72 0.81; O 0.44 1.90 2.59; O 2.18 -1.09 -2.19; Hf 0.94 -2.83 -1.47; Hf -2.33 -1.01 -2.34; Hf -0.64 0.31 3.40; Hf -3.17 1.00 1.06; O -1.38 0.67 -3.14; O 2.44 -2.58 0.02"}, "cell 4": {"charge_correction_in_that_eV": 0.09, "film's_bonds_changed": {"made": {"Hf–O": 1}}, "guest's_Bader_charge_e": -0.32, "cell's_moment_μB": 0, "highest_filled_level": {"over_the_film's_valence_edge_eV": 1.87, "share_on_the_guest": 0.52}, "atoms_within_3.6_Å_of_the_guest_xyz": "O 1.09 -1.48 0.82; O -0.74 1.74 -0.78; O -1.84 -0.47 1.38; Hf 1.69 -1.65 -1.19; Hf 0.77 2.37 0.92; Hf -2.59 0.63 -0.31; Hf 0.89 1.46 -2.27; O 1.82 1.10 2.14; O 1.90 2.39 -0.79; O -0.51 1.88 2.56; O -2.08 -2.47 -0.40; O 0.14 -2.09 -2.55; Hf 2.78 -0.64 1.72; O 2.45 0.08 -2.29; O -2.68 -0.46 -2.08; O -0.47 0.52 -3.52"}}}, "0": {"mean_from_its_crystal_eV": {"r²SCAN": 2.31, "r²SCAN+rVV10": 2.16, "PBEsol": 2.46}, "mean_from_the_free_atom_eV": {"r²SCAN": -3.1, "r²SCAN+rVV10": -3.63, "PBEsol": -4.22, "HSE06": -2.35, "DD-PBE0": -2.39}, "r²SCAN_lowest_sites": {"cell 1": {"from_its_crystal_eV": 2.79, "film's_bonds_changed": "none", "neighbours_Å": "O 2.25, O 2.26, O 2.34, O 2.37, Hf 2.48, O 2.61", "guest's_Bader_charge_e": 0.22, "cell's_moment_μB": 1.0, "guest's_Hirshfeld_moment_μB": 0.87, "highest_filled_level": {"over_the_film's_valence_edge_eV": 2.32, "share_on_the_guest": 0.65}, "lowest_empty_level": {"over_the_film's_valence_edge_eV": 4.37, "share_on_the_guest": 0.58}, "atoms_within_3.6_Å_of_the_guest_xyz": "O 1.04 -1.74 -0.98; O -1.36 0.99 1.51; O 1.72 1.51 0.45; O -1.14 -2.07 -0.24; Hf 1.04 -1.91 1.19; O -2.29 0.53 -1.14; O -0.34 2.66 -0.58; Hf 0.22 2.27 1.65; O 0.48 -0.42 2.77; Hf -1.10 1.67 -2.26; O 2.96 -1.19 0.41; O 0.90 1.73 -2.79; Hf -3.34 0.18 0.64; O -2.48 -1.42 1.96; Hf 1.67 2.90 -1.27; Hf -1.52 -0.23 3.25"}, "cell 2": {"from_its_crystal_eV": 1.98, "film's_bonds_changed": {"broken": {"Hf–O": 12}, "made": {"Hf–O": 14}}, "guest's_Bader_charge_e": 0.17, "cell's_moment_μB": 1.0, "guest's_Hirshfeld_moment_μB": 0.82, "highest_filled_level": {"over_the_film's_valence_edge_eV": 2.4, "share_on_the_guest": 0.59}, "lowest_empty_level": {"over_the_film's_valence_edge_eV": 4.14, "share_on_the_guest": 0.46}}, "cell 3": {"from_its_crystal_eV": 2.1, "film's_bonds_changed": "none", "neighbours_Å": "O 2.12, O 2.26, O 2.27, Hf 2.66", "guest's_Bader_charge_e": 0.15, "cell's_moment_μB": 1.0, "guest's_Hirshfeld_moment_μB": 0.86, "highest_filled_level": {"over_the_film's_valence_edge_eV": 1.94, "share_on_the_guest": 0.62}, "lowest_empty_level": {"over_the_film's_valence_edge_eV": 3.86, "share_on_the_guest": 0.67}}, "cell 4": {"film's_bonds_changed": {"broken": {"Hf–O": 1}, "made": {"Hf–O": 1}}, "neighbours_Å": "O 2.12, O 2.12, O 2.41, O 2.51, Hf 2.63", "guest's_Bader_charge_e": 0.13, "cell's_moment_μB": 1.0, "guest's_Hirshfeld_moment_μB": 0.81, "highest_filled_level": {"over_the_film's_valence_edge_eV": 1.9, "share_on_the_guest": 0.58}, "lowest_empty_level": {"over_the_film's_valence_edge_eV": 3.64, "share_on_the_guest": 0.61}, "atoms_within_3.6_Å_of_the_guest_xyz": "O 1.56 0.64 -1.28; O -1.40 -0.98 1.25; O -0.99 -0.12 -2.19; O 1.86 0.18 1.67; Hf 0.61 -1.50 2.07; O -1.93 1.73 -0.81; Hf 2.76 -0.58 -0.09; O 0.64 2.95 -0.47; Hf -0.39 2.09 -2.20; O -0.72 -2.86 -1.33; Hf -2.10 0.43 2.56; O 1.73 -2.11 -1.94; Hf -1.90 -2.80 0.32; Hf -2.95 0.11 -1.76; O 2.31 -2.47 0.69; O -0.14 0.27 3.46; O 0.06 -3.31 1.08; Hf 0.35 -1.18 -3.35"}}}, "+1": {"mean_from_its_crystal_eV": {"r²SCAN": 1.71, "r²SCAN+rVV10": 1.55, "PBEsol": 1.73}, "mean_from_the_free_atom_eV": {"r²SCAN": -3.7, "r²SCAN+rVV10": -4.23, "PBEsol": -4.95, "HSE06": -3.23, "DD-PBE0": -3.25}, "r²SCAN_lowest_sites": {"cell 1": {"from_its_crystal_eV": 2.22, "charge_correction_in_that_eV": 0.07, "film's_bonds_changed": {"broken": {"Hf–O": 1}}, "neighbours_Å": "O 2.06, O 2.11, O 2.15, O 2.20, Hf 2.48", "guest's_Bader_charge_e": 0.56, "cell's_moment_μB": 0, "highest_filled_level": {"over_the_film's_valence_edge_eV": 1.13, "share_on_the_guest": 0.73}, "lowest_empty_level": {"over_the_film's_valence_edge_eV": 3.39, "share_on_the_guest": 0.59}}, "cell 2": {"from_its_crystal_eV": 1.19, "charge_correction_in_that_eV": 0.08, "film's_bonds_changed": {"broken": {"Hf–O": 12}, "made": {"Hf–O": 13}}, "neighbours_Å": "O 2.03, O 2.05, O 2.05, O 2.10, Hf 2.72, Hf 2.91", "guest's_Bader_charge_e": 0.51, "cell's_moment_μB": 0, "highest_filled_level": {"over_the_film's_valence_edge_eV": 0.64, "share_on_the_guest": 0.64}, "lowest_empty_level": {"over_the_film's_valence_edge_eV": 3.53, "share_on_the_guest": 0.53}}, "cell 3": {"from_its_crystal_eV": 1.83, "charge_correction_in_that_eV": 0.08, "film's_bonds_changed": "none", "neighbours_Å": "O 1.99, O 2.02, O 2.06, O 2.16", "guest's_Bader_charge_e": 0.51, "cell's_moment_μB": 0, "highest_filled_level": {"over_the_film's_valence_edge_eV": 1.31, "share_on_the_guest": 0.76}, "lowest_empty_level": {"over_the_film's_valence_edge_eV": 3.87, "share_on_the_guest": 0.49}, "atoms_within_3.6_Å_of_the_guest_xyz": "O -0.51 0.49 -1.86; O 1.67 0.95 -0.64; O 1.04 -0.42 1.72; O -1.88 -0.58 0.89; Hf 0.27 2.46 -1.47; Hf 2.00 1.55 1.43; Hf -0.71 -1.07 2.64; O 0.68 3.06 0.49; Hf -2.92 1.21 0.37; Hf 0.51 -0.83 -3.07; O 1.13 -2.40 -1.86; O -1.01 -2.80 1.55; O -1.94 2.53 -1.06; O -3.11 0.08 -1.42; Hf -2.43 -2.45 0.00; O -1.93 2.37 1.72"}, "cell 4": {"charge_correction_in_that_eV": 0.06, "film's_bonds_changed": {"broken": {"Hf–O": 9}, "made": {"Hf–O": 8}}, "neighbours_Å": "O 1.99, O 2.02, O 2.05, O 2.06, Hf 2.57", "guest's_Bader_charge_e": 0.55, "cell's_moment_μB": 0, "highest_filled_level": {"over_the_film's_valence_edge_eV": 1.48, "share_on_the_guest": 0.66}}}}, "+2": {"mean_from_its_crystal_eV": {"r²SCAN": 2.65, "r²SCAN+rVV10": 2.48, "PBEsol": 2.72}, "mean_from_the_free_atom_eV": {"r²SCAN": -2.76, "r²SCAN+rVV10": -3.31, "PBEsol": -3.96, "HSE06": -2.43, "DD-PBE0": -2.45}, "r²SCAN_lowest_sites": {"cell 1": {"from_its_crystal_eV": 3.27, "charge_correction_in_that_eV": 0.33, "film's_bonds_changed": "none", "guest's_Bader_charge_e": 0.94, "cell's_moment_μB": 1.0, "guest's_Hirshfeld_moment_μB": 0.74, "highest_filled_level": {"over_the_film's_valence_edge_eV": 0.23, "share_on_the_guest": 0.59}, "lowest_empty_level": {"over_the_film's_valence_edge_eV": 1.55, "share_on_the_guest": 0.66}, "atoms_within_3.6_Å_of_the_guest_xyz": "O 1.09 -1.50 -0.95; O -0.91 -1.90 0.02; O -1.20 1.01 1.42; O 1.61 1.36 0.39; O -1.95 0.51 -1.06; Hf 1.15 -1.92 1.30; O 0.57 -0.39 2.74; O -0.26 2.78 -0.59; Hf 0.32 2.41 1.69; Hf -1.01 1.80 -2.29; O 3.02 -1.12 0.46; Hf -3.27 0.29 0.67; O -2.42 -1.32 2.03; O 0.96 1.81 -2.77; Hf -2.50 -1.35 -2.14; Hf -1.42 -0.16 3.30"}, "cell 2": {"from_its_crystal_eV": 2.29, "charge_correction_in_that_eV": 0.35, "film's_bonds_changed": {"broken": {"Hf–O": 12}, "made": {"Hf–O": 14}}, "neighbours_Å": "O 2.01, O 2.02, O 2.05, O 2.13, O 2.29", "guest's_Bader_charge_e": 0.91, "cell's_moment_μB": 1.0, "guest's_Hirshfeld_moment_μB": 0.66, "highest_filled_level": {"over_the_film's_valence_edge_eV": 0.31, "share_on_the_guest": 0.63}, "lowest_empty_level": {"over_the_film's_valence_edge_eV": 1.69, "share_on_the_guest": 0.57}}, "cell 3": {"from_its_crystal_eV": 2.74, "charge_correction_in_that_eV": 0.3, "film's_bonds_changed": "none", "guest's_Bader_charge_e": 0.95, "cell's_moment_μB": 1.0, "guest's_Hirshfeld_moment_μB": 0.75, "highest_filled_level": {"over_the_film's_valence_edge_eV": 0.74, "share_on_the_guest": 0.55}, "lowest_empty_level": {"over_the_film's_valence_edge_eV": 2.57, "share_on_the_guest": 0.65}, "atoms_within_3.6_Å_of_the_guest_xyz": "O 1.70 0.52 0.91; O -1.49 -0.26 -1.35; O 1.60 -1.04 -0.93; O -1.49 1.26 0.84; O -1.28 -1.62 1.11; O 0.66 2.14 -1.24; Hf -1.38 2.16 -1.06; Hf 2.46 0.95 -1.14; Hf -1.65 -2.38 -0.86; O -0.53 0.51 3.20; Hf 1.42 1.08 2.78; Hf 2.89 -1.27 1.05; O 1.32 -1.41 2.84; Hf -2.81 -0.61 1.97; O -0.17 -2.56 -2.36; O -0.19 -3.58 -0.02; O 1.65 0.65 -3.13"}}}, "+3": {"mean_from_its_crystal_eV": {"r²SCAN": 2.95, "r²SCAN+rVV10": 2.78, "PBEsol": 2.8}, "mean_from_the_free_atom_eV": {"r²SCAN": -2.46, "r²SCAN+rVV10": -3.01, "PBEsol": -3.87, "HSE06": -2.36, "DD-PBE0": -2.34}, "r²SCAN_lowest_sites": {"cell 1": {"from_its_crystal_eV": 3.26, "charge_correction_in_that_eV": 0.58, "film's_bonds_changed": {"broken": {"Hf–O": 6}, "made": {"Hf–O": 5}}, "neighbours_Å": "O 1.95, O 1.96, O 1.99, O 2.01, O 2.02, O 2.08", "guest's_Bader_charge_e": 1.24, "cell's_moment_μB": 0, "highest_filled_level": {"over_the_film's_valence_edge_eV": 0.09, "share_on_the_guest": 0.5}, "lowest_empty_level": {"over_the_film's_valence_edge_eV": 2.97, "share_on_the_guest": 0.49}, "atoms_within_3.6_Å_of_the_guest_xyz": "O -0.15 -1.75 -0.84; O -0.40 0.66 -1.80; O -1.85 0.71 0.17; O 0.54 1.91 0.34; O 1.90 -0.61 0.32; O -0.15 -1.05 1.79; Hf -2.20 -0.88 1.56; Hf -1.01 2.19 1.71; Hf 1.75 -0.19 2.38; Hf 0.93 2.23 -1.76; Hf 1.35 -2.74 0.21; Hf 0.67 -0.99 -2.85; O 0.39 1.34 2.96; O 1.96 0.68 -2.58; O 2.39 -1.77 -1.78; Hf -2.52 1.94 -1.39; O -2.83 -2.05 -0.06; Hf 3.37 0.07 -1.16; O -2.41 0.90 2.50"}, "cell 2": {"charge_correction_in_that_eV": 0.73, "film's_bonds_changed": {"broken": {"Hf–O": 14}, "made": {"Hf–O": 15}}, "neighbours_Å": "O 1.96, O 2.03, O 2.03, O 2.07, O 2.10, O 2.21", "guest's_Bader_charge_e": 1.31, "cell's_moment_μB": 0, "highest_filled_level": {"over_the_film's_valence_edge_eV": 0.05, "share_on_the_guest": 0.6}, "lowest_empty_level": {"over_the_film's_valence_edge_eV": 2.6, "share_on_the_guest": 0.53}, "atoms_within_3.6_Å_of_the_guest_xyz": "O 0.41 0.71 1.78; O 1.80 0.76 -0.56; O 1.37 -1.30 0.76; O -1.48 -1.39 0.42; O -1.51 1.45 -0.07; O -0.21 -0.89 -2.02; Hf -0.15 -2.13 1.99; Hf -2.93 -0.09 -0.40; O 0.28 2.33 -1.91; Hf 2.51 0.55 1.65; Hf 1.82 -0.07 -2.63; Hf 2.02 -2.90 -0.35; O -1.16 -0.94 3.24; Hf -1.41 -2.79 -1.72"}, "cell 3": {"from_its_crystal_eV": 3.52, "charge_correction_in_that_eV": 0.69, "film's_bonds_changed": "none", "neighbours_Å": "O 2.00, O 2.01, O 2.06, O 2.09, O 2.11, O 2.12", "guest's_Bader_charge_e": 1.29, "cell's_moment_μB": 0, "highest_filled_level": {"over_the_film's_valence_edge_eV": -0.12, "share_on_the_guest": 0.55}, "lowest_empty_level": {"over_the_film's_valence_edge_eV": 2.39, "share_on_the_guest": 0.54}}, "cell 4": {"charge_correction_in_that_eV": 0.44, "film's_bonds_changed": {"broken": {"Hf–O": 35}, "made": {"Hf–O": 33}}, "neighbours_Å": "O 2.00, O 2.02, O 2.03, O 2.04, O 2.05, O 2.11", "guest's_Bader_charge_e": 1.33, "cell's_moment_μB": 0, "highest_filled_level": {"over_the_film's_valence_edge_eV": 0.44, "share_on_the_guest": 0.58}, "lowest_empty_level": {"over_the_film's_valence_edge_eV": 3.11, "share_on_the_guest": 0.51}, "atoms_within_3.6_Å_of_the_guest_xyz": "O -1.57 0.55 1.10; O -0.20 1.70 -1.07; O -0.13 -1.84 0.85; O 1.01 0.65 1.66; O 1.60 -0.75 -1.05; O -1.12 -0.52 -1.70; Hf -2.22 -1.36 0.87; Hf 1.70 -2.47 0.10; Hf 0.50 -1.33 -2.68; Hf -1.69 2.50 0.72; O 2.38 2.29 0.04; Hf 1.32 2.64 1.80; Hf -1.48 1.61 -2.69; O 2.45 -1.74 1.90; O -3.45 -0.72 -0.66"}}}}, "doubts": ["Some of these results are doubtful; see the notes after them."], "notes_on_the_results": {"doubts": ["At charge −1 in cell 2, the film ends 0.40 eV lower in r²SCAN once the guest is taken out again, and that gain isn't counted.", "At charge −1 in cell 3, the film ends 0.08 eV lower in r²SCAN once the guest is taken out again, and that gain isn't counted.", "At charge 0 in cell 2, the film ends 0.40 eV lower in r²SCAN once the guest is taken out again, and that gain isn't counted.", "At charge 0, the cells' sites rank quite differently in PBEsol than in r²SCAN, so the mean there is probably too high, and its levels unsure.", "At charge +1 in cell 2, the film ends 0.40 eV lower in r²SCAN once the guest is taken out again, and that gain isn't counted.", "At charge +2 in cell 2, the film ends 0.40 eV lower in r²SCAN once the guest is taken out again, and that gain isn't counted.", "At charge +3 in cell 2, the film ends 0.40 eV lower in r²SCAN once the guest is taken out again, and that gain isn't counted."]}, "run_times": ["the guest's starting places, by geometry alone, 4 runs: 5 s each on 4 vCPUs (AMD EPYC).", "relaxations with a learned potential, and not DFT, 40 runs (109 atoms): 6 to 19 s each on one shared H100.", "relaxations at each charge, in r²SCAN at the searches' cutoff, in our DFT code, 4 runs (109 atoms): 233 to 288 s each on one H200.", "relaxations at each charge, in r²SCAN at the searches' cutoff, in our DFT code, 17 runs (109 atoms): 678 to 5,268 s each on 4 vCPUs (AMD EPYC, AMD EPYC 9755, Intel Xeon).", "relaxations of the film with the guest taken out, in r²SCAN at the searches' cutoff, in our DFT code, 7 runs (108 atoms): 130 to 824 s each on 4 vCPUs (AMD EPYC, AMD EPYC 9755).", "single points in r²SCAN, with the search for lower states, in our DFT code, 6 runs (108 atoms): 95 to 594 s each on 8 vCPUs (AMD EPYC, AMD EPYC 9755, Intel Xeon).", "single points in r²SCAN, then r²SCAN+rVV10, then PBEsol, with the search for lower states, in our DFT code, 24 runs (108 to 109 atoms): 116 to 825 s each on 8 vCPUs (AMD EPYC, AMD EPYC 9755, Intel Xeon).", "single points in HSE06, then DD-PBE0, with the search for lower states, in our DFT code, 22 runs (108 to 109 atoms): 16 to 59 s each on one H200.", "single points in HSE06, then DD-PBE0, with the search for lower states, in our DFT code, 2 runs (109 atoms): 46 to 56 s each on one H100.", "the free atom in r²SCAN, in our DFT code (1 atoms): 34 s on 8 vCPUs (AMD EPYC).", "the free atom in r²SCAN+rVV10, in our DFT code (1 atoms): 91 s on 8 vCPUs (Intel Xeon).", "the free atom in PBEsol, in our DFT code (1 atoms): 21 s on 8 vCPUs (AMD EPYC).", "the free atom in HSE06, in our DFT code (1 atoms): 59 s on 8 vCPUs (Intel Xeon).", "the free atom in DD-PBE0, in our DFT code (1 atoms): 63 s on 8 vCPUs (Intel Xeon).", "the guest's own crystal, relaxed in r²SCAN, in our DFT code (1 atoms): 12 s on 8 vCPUs (AMD EPYC).", "the guest's own crystal, relaxed in r²SCAN+rVV10, in our DFT code (1 atoms): 25 s on 8 vCPUs (Intel Xeon).", "the guest's own crystal, relaxed in PBEsol, in our DFT code (1 atoms): 13 s on 8 vCPUs (AMD EPYC)."]}